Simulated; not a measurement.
{"formula": "TaB2", "space_group": "P6/mmm", "property": "dilute substitutional solute", "of": {"solute": "Sb"}, "method": {"name": "r²SCAN supercell, relaxed in a fixed cell and corrected for its strain", "program": "dft", "known_error": "In pure non-magnetic metals, plain r²SCAN missed 22 measured heats of solution by 0.13 eV on average and up to 0.5, 32 changes of volume by 0.6 Å³ and up to 3.8, with transition metals' the worst, and 18 bindings with a vacancy by 0.07 eV and up to 0.2, and all three heats at saturation were 0.3 to 0.7 eV too high; no compound was checked."}, "notes": ["One atom of Sb took the place of one of Ta or B in a supercell of 81 atoms that repeats every 9.3 Å, and the atoms were relaxed in the fixed cell. Each of two unlike sites was calculated.", "No site between the atoms was calculated. Each relaxation kept its starting symmetry, so a lower form with less would have been missed. Zero-point motion and the entropy of vibrations are left out.", "The values leave out spin–orbit coupling."], "caution": "Some of these results are doubtful; see the notes after them.", "structure": {"cell": {"a": 3.09, "c": 3.306}, "sites": [["Ta", "1a", 0, 0, 0], ["B", "2d", "1/3", "2/3", 0.5]], "relaxed_in": "r²SCAN", "starting_structure": "a measured one from the Crystallography Open Database"}, "values": {"replaces": "Ta", "heat_of_solution_from_its_element_eV": 6.35, "chemical_potential_of_the_replaced_atom_for_that_heat_from_its_element_eV": -1.32, "heat_of_solution_at_saturation_eV": 6.35, "change_of_volume_Å3_per_solute_atom": 8.2, "strongest_binding_with_a_neighbouring_vacancy_eV": 0.87, "that_vacancy_is_of": "B"}, "ground_state": {"method": "r²SCAN", "program": "dft", "energy_above_hull_meV_per_atom": 65, "magnetic_order": "none"}, "notes_on_the_results": {"notes": ["Its heat of solution on Ta is 6.35 eV, counted from rhombohedral Sb (space group R-3m). That is for the growth of the host that favours the solute most, with a chemical potential, counted from the element at 0 K, of −1.32 eV for Ta, in equilibrium with solid Ta₅B₁₂ from our own calculations. It would be 10.18 eV on B, in the growth that favours each. None of the compounds of Sb that were calculated would form first in that growth, so the heat at saturation is the same. The higher that is, the less dissolves. The host lies 65 meV per atom above its competing phases, which set the chemical potentials. Its own atoms' are on average that much higher, and one element's may be several times that, which would shift the heats.", "Relaxing moves the nearest atoms: 12 B by 0.05 Å outwards on average. By the cell's stress and the host's bulk modulus, each atom of Sb would swell the crystal by 8.2 Å³, or 90% of a mean atom's volume. For the fixed cell's strain, 0.06 eV has been taken off its energy there. For so large a misfit, larger cells changed the heats by up to 0.2 eV in our tests. No moment was put on the solute.", "Its binding energy with a vacancy of B at 2.43 Å is 0.87 eV, so they attract. There the Sb, which is on Ta, moves 0.51 Å towards the empty site, which is 21% of the way. With other neighbours it is 0.31 eV for Ta at 3.09 Å and −0.04 eV for Ta at 3.31 Å. Each is counted from the solute and the vacancy in cells of their own, with every cell corrected for its strain. A lone vacancy takes −1.26 eV on Ta and −1.06 eV on B, in the growth for which the heat of solution is given."]}, "run_times": {"this_property": ["Choice of a supercell: 3 s on 16 vCPUs (AMD EPYC).", "r²SCAN single point, 3 runs (3 atoms, 7,938 k-points): 9 to 10 s each on 4 vCPUs, summing to 29 s.", "r²SCAN single point, 14 runs: from 29 s (81 atoms, 3×3×3 k-mesh, spin-polarised) to 4.6 min (80 atoms, 294 k-points) on 16 vCPUs (AMD EPYC), summing to 21 min.", "r²SCAN relaxation in a fixed cell, 14 runs (3×3×3 k-mesh): from 17 s (81 atoms, 4 steps) to 57 s (80 atoms, 6 steps) on 16 vCPUs (AMD EPYC), summing to 8.3 min.", "Together these used 8.0 vCPU-hours.", "Its runs, timed or not, include those on the perfect crystal, but not any shared ones behind its elements' energies and its competing phases."]}}